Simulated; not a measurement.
{"material": "LaC₂ on c-BN(001)", "family": "contacts to nitride semiconductors", "design": {"semiconductor": "c-BN", "face": "(001)", "contact": "LaC2"}, "name": "LaC₂ on c-BN(001)", "semiconductor": "c-BN", "semiconductor_face": "(001)", "contact": "LaC2", "contact_structure": "relaxed from COD 4124622", "contact_space_group": "I4/mmm", "spin": "none, so any magnetic order is left out", "terminating_element": null, "segregated_element": null, "method": "Periodic cells of alternating semiconductor and contact, each with two interfaces and its own orientation of the contact, which takes the strain. The learned potential PET-MAD chose each cell's endings and arrangement. Our DFT code then relaxed all but the semiconductor's middle in r²SCAN (PAW, 480 eV). A barrier joins r²SCAN's Fermi level to the bulk's HSE06 band edges through the electrostatic potential in that middle, with spin–orbit coupling in the valence edge. It and the interface energy are means of the cell's two interfaces. The interface energy is against the bulk semiconductor and the strained contact, whose strain energy is the learned potential's, at the chemical potentials given, which are in the middle of any range that is left free, and against the pure element for any added atoms. That with no reservoir has each cell at the potentials that favour it least, of those that the two crystals allow. A relaxation has settled once its forces are under 0.12 eV/Å and the next step promises under 0.03 eV, or once they are under 0.35 eV/Å and two steps have gained under 0.03 eV.", "check_against_measurements": {"summary": "This method failed its comparison with measurements on such contacts. Against published electron barriers of 13 contacts on GaN and AlN, it was 1.16 eV off (root mean square), though studies of n-type and p-type layers differ by more than that among themselves. Within one study, the difference between two contacts was 1.00 eV off, which is worse than the 0.42 eV of predicting none. AlGaN₂, BN, most compounds and interface energies are unchecked. That comparison came before the search was made to favour stoichiometric faces, and a rerun of most of its cases was still worse than predicting none. The calculated gaps of GaN and AlN are 3.15 and 5.61 eV, against a measured 3.43 (Liu et al., MRS Proceedings) and 6.02 (Physical Review B 82, 075208, 2010). So these values are this method's, and aren't known to be a real contact's.", "properties": {}}, "notes": ["with one cell, the barrier is that of the arrangement found, and another search could give a different one", "every interface is clean and at 0 K; the search lets the outer 3 to 4 Å of each crystal mix, which for a reactive metal can take up most or all of the contact, as that may be only 11 Å thick", "the search is short and can miss the lowest arrangement, and the barriers have no image lowering or band bending", "the k-mesh is shifted to leave out the zone's centre, so states at a band's very edge aren't sampled; a negative barrier means that the Fermi level lies in the band, and its size is rough", "VASP supplied the band edges' small steps from the k-mesh to the true extrema, and the spin–orbit shift", "in choosing the cells, any more or less N than a stoichiometric face has was priced at whichever end of the semiconductor's range of chemical potentials favours it least"], "electron_barrier_eV": 3.51, "hole_barrier_eV": 2.27, "hse06_band_gap_eV": 5.78, "interface_energy_J_per_m2": 3.71, "interface_energy_with_no_reservoir_J_per_m2": 3.78, "values_are": "means over the cells", "cells_without_a_result": 0, "barrier_standard_error_eV": 0.96, "barrier_standard_error_is": "from the difference between a cell's two interfaces", "chemical_potentials_against_the_elements_eV": {"B": -1.32, "N": -1.32, "La": -0.6, "C": -0.3}, "cells": [{"contact_face": "(001)", "contact_strains_percent": [2.2, 2.2], "area_angstrom2": 32.6, "formula": "C15B48La8N48", "electron_barrier_eV": 3.51, "hole_barrier_eV": 2.27, "interface_energy_J_per_m2": 3.71, "rough_electron_barriers_at_the_semiconductors_upper_and_lower_faces_from_the_field_in_its_middle_eV": [2.55, 4.47], "k_mesh": [6, 6, 1], "largest_force_eV_per_angstrom": 0.195, "relaxation_settled": true, "thickest_mixed_layer_angstrom": 0.0, "contact_atoms": 23, "contact_atoms_over_3.6_angstrom_from_the_semiconductors": 12, "structure_from_the_learned_potential": {"lattice_angstrom": [[2.555, 5.11, 0.0], [-5.11, 2.555, 0.0], [1.641, -1.891, 30.242]], "species": ["C", "C", "C", "La", "C", "La", "C", "B", "B", "B", "N", "N", "N", "N", "N", "B", "B", "B", "B", "B", "N", "N", "N", "N", "N", "B", "B", "B", "B", "B", "N", "N", "N", "N", "N", "B", "B", "B", "B", "B", "N", "N", "N", "N", "N", "B", "B", "B", "B", "B", "N", "N", "N", "N", "N", "B", "B", "B", "B", "B", "N", "N", "N", "N", "N", "B", "B", "B", "B", "B", "N", "N", "N", "N", "N", "B", "B", "B", "B", "B", "N", "N", "N", "N", "N", "B", "B", "B", "B", "B", "N", "N", "N", "N", "N", "B", "B", "B", "B", "B", "N", "N", "N", "C", "C", "La", "La", "C", "C", "C", "C", "La", "La", "C", "C", "C", "C", "La", "La"], "cartesian_positions_angstrom": [[-2.715, 5.064, -13.194], [-1.335, 1.276, -13.053], [-3.856, 2.334, -11.432], [-2.807, 4.73, -10.622], [-1.235, 6.837, -10.309], [-1.103, 1.124, -10.218], [0.05, 3.766, -10.117], [-0.952, 3.81, -8.91], [1.002, 3.814, -8.848], [-1.279, 6.477, -8.859], [-1.312, 5.126, -8.216], [-1.288, 2.626, -8.139], [1.286, 2.581, -8.13], [1.287, 5.059, -8.101], [-3.841, 2.511, -8.032], [0.0, 2.52, -7.256], [-2.547, 2.592, -7.244], [-2.6, 5.105, -7.227], [0.002, 0.001, -7.216], [0.059, 5.124, -7.189], [-2.543, 1.284, -6.322], [-0.011, 1.279, -6.321], [0.001, 3.833, -6.311], [-2.562, 3.847, -6.311], [-2.558, 6.375, -6.301], [-1.279, 3.832, -5.418], [-3.84, 3.834, -5.418], [-1.278, 6.384, -5.42], [-1.275, 1.282, -5.412], [1.284, 3.828, -5.402], [1.277, 2.55, -4.509], [-1.273, 5.109, -4.519], [1.277, 5.113, -4.511], [-1.28, 2.556, -4.512], [-3.835, 2.554, -4.52], [-0.002, 5.109, -3.61], [-2.558, 2.556, -3.614], [-2.547, 5.11, -3.612], [-0.0, -0.0, -3.612], [0.001, 2.555, -3.611], [0.0, 6.387, -2.71], [-2.555, 3.832, -2.71], [-2.555, 6.387, -2.71], [0.0, 1.278, -2.71], [0.0, 3.832, -2.71], [1.278, 3.832, -1.807], [-1.278, 1.278, -1.807], [-1.278, 3.832, -1.807], [-1.278, 6.387, -1.807], [-3.832, 3.832, -1.807], [1.278, 5.11, -0.903], [-1.278, 2.555, -0.903], [-1.278, 5.11, -0.903], [-3.832, 2.555, -0.903], [-3.832, 5.11, -0.903], [-2.555, 5.11, 0.0], [0.0, 0.0, 0.0], [0.0, 2.555, 0.0], [0.0, 5.11, 0.0], [-2.555, 2.555, 0.0], [-2.555, 6.387, 0.903], [0.0, 1.278, 0.903], [0.0, 3.832, 0.903], [0.0, 6.387, 0.903], [-2.555, 3.832, 0.903], [-1.278, 3.832, 1.807], [-1.278, 6.387, 1.807], [-3.832, 3.832, 1.807], [1.278, 3.832, 1.807], [-1.278, 1.278, 1.807], [-1.278, 5.11, 2.71], [-3.832, 2.555, 2.71], [-3.832, 5.11, 2.71], [1.278, 5.11, 2.71], [-1.278, 2.555, 2.71], [0.004, 2.552, 3.595], [0.0, 5.105, 3.594], [-2.554, 2.561, 3.598], [-2.557, 5.112, 3.603], [0.0, -0.007, 3.592], [-2.55, 1.279, 4.5], [0.025, 1.264, 4.5], [0.007, 3.827, 4.52], [-2.564, 6.386, 4.525], [-2.54, 3.84, 4.525], [-1.255, 1.275, 5.344], [-1.291, 6.41, 5.383], [-3.809, 3.807, 5.399], [-1.253, 3.838, 5.409], [1.263, 3.826, 5.425], [-1.24, 2.546, 6.289], [-3.846, 2.551, 6.322], [1.245, 5.116, 6.319], [-1.261, 5.122, 6.342], [-3.831, 5.086, 6.37], [-0.008, 5.588, 7.022], [-0.012, 2.228, 7.098], [-2.534, 2.362, 7.16], [-2.524, 5.062, 7.26], [-0.036, 0.046, 7.266], [-2.372, 3.697, 8.13], [-2.622, 6.361, 8.151], [-0.086, 1.277, 8.154], [-1.502, 3.662, 9.132], [-2.208, 6.55, 9.386], [0.501, 5.8, 9.852], [-3.802, 4.525, 10.132], [-0.986, 3.398, 10.282], [-2.102, 7.022, 10.574], [0.354, 5.826, 12.435], [-3.642, 4.54, 12.688], [-2.295, 7.121, 13.262], [-1.021, 3.32, 13.188], [0.248, 5.868, 13.715], [-3.583, 4.555, 13.981], [-2.331, 7.12, 15.913], [-1.021, 3.302, 15.77], [0.249, 5.834, 16.304], [-3.565, 4.545, 16.497]]}, "structure_relaxed_in_r2scan": {"lattice_angstrom": [[2.555, 5.11, 0.0], [-5.11, 2.555, 0.0], [1.756, -1.8, 30.216]], "species": ["C", "C", "C", "La", "C", "La", "C", "B", "B", "B", "N", "N", "N", "N", "N", "B", "B", "B", "B", "B", "N", "N", "N", "N", "N", "B", "B", "B", "B", "B", "N", "N", "N", "N", "N", "B", "B", "B", "B", "B", "N", "N", "N", "N", "N", "B", "B", "B", "B", "B", "N", "N", "N", "N", "N", "B", "B", "B", "B", "B", "N", "N", "N", "N", "N", "B", "B", "B", "B", "B", "N", "N", "N", "N", "N", "B", "B", "B", "B", "B", "N", "N", "N", "N", "N", "B", "B", "B", "B", "B", "N", "N", "N", "N", "N", "B", "B", "B", "B", "B", "N", "N", "N", "C", "C", "La", "La", "C", "C", "C", "C", "La", "La", "C", "C", "C", "C", "La", "La"], "cartesian_positions_angstrom": [[-2.684, 5.019, -13.28], [-1.235, 1.288, -13.07], [-3.798, 2.319, -11.415], [-2.934, 4.766, -10.656], [-1.248, 6.787, -10.298], [-1.134, 1.137, -10.248], [0.081, 3.71, -10.111], [-0.936, 3.81, -8.904], [1.023, 3.83, -8.81], [-1.266, 6.438, -8.856], [-1.302, 5.105, -8.199], [-1.287, 2.628, -8.153], [1.304, 2.591, -8.125], [1.276, 5.073, -8.097], [-3.846, 2.51, -8.068], [0.008, 2.51, -7.265], [-2.559, 2.589, -7.263], [-2.593, 5.104, -7.221], [0.002, -0.004, -7.228], [0.053, 5.132, -7.184], [-2.543, 1.287, -6.318], [-0.003, 1.274, -6.327], [-0.008, 3.834, -6.315], [-2.561, 3.839, -6.321], [-2.552, 6.375, -6.3], [-1.28, 3.836, -5.425], [-3.834, 3.832, -5.426], [-1.279, 6.386, -5.421], [-1.272, 1.281, -5.422], [1.278, 3.828, -5.417], [1.27, 2.553, -4.511], [-1.277, 5.11, -4.509], [1.28, 5.11, -4.512], [-1.279, 2.558, -4.516], [-3.83, 2.554, -4.514], [0.0, 5.11, -3.618], [-2.553, 2.556, -3.619], [-2.558, 5.11, -3.618], [0.0, 0.0, -3.618], [-0.003, 2.554, -3.617], [0.0, 6.387, -2.71], [-2.555, 3.832, -2.71], [-2.555, 6.387, -2.71], [0.0, 1.278, -2.71], [0.0, 3.832, -2.71], [1.278, 3.832, -1.807], [-1.278, 1.278, -1.807], [-1.278, 3.832, -1.807], [-1.278, 6.387, -1.807], [-3.832, 3.832, -1.807], [1.278, 5.11, -0.903], [-1.278, 2.555, -0.903], [-1.278, 5.11, -0.903], [-3.832, 2.555, -0.903], [-3.832, 5.11, -0.903], [-2.555, 5.11, 0.0], [0.0, 0.0, 0.0], [0.0, 2.555, 0.0], [0.0, 5.11, 0.0], [-2.555, 2.555, 0.0], [-2.555, 6.387, 0.903], [0.0, 1.278, 0.903], [0.0, 3.832, 0.903], [0.0, 6.387, 0.903], [-2.555, 3.832, 0.903], [-1.278, 3.832, 1.807], [-1.278, 6.387, 1.807], [-3.832, 3.832, 1.807], [1.278, 3.832, 1.807], [-1.278, 1.278, 1.807], [-1.278, 5.11, 2.71], [-3.832, 2.555, 2.71], [-3.832, 5.11, 2.71], [1.278, 5.11, 2.71], [-1.278, 2.555, 2.71], [0.003, 2.548, 3.606], [-0.0, 5.109, 3.603], [-2.553, 2.558, 3.607], [-2.558, 5.116, 3.612], [-0.002, -0.005, 3.603], [-2.556, 1.278, 4.504], [0.01, 1.264, 4.511], [-0.0, 3.829, 4.516], [-2.572, 6.393, 4.525], [-2.548, 3.84, 4.524], [-1.272, 1.263, 5.379], [-1.298, 6.403, 5.404], [-3.818, 3.807, 5.416], [-1.256, 3.842, 5.422], [1.253, 3.839, 5.441], [-1.248, 2.543, 6.292], [-3.834, 2.55, 6.327], [1.249, 5.117, 6.338], [-1.279, 5.143, 6.327], [-3.834, 5.099, 6.363], [-0.047, 5.466, 7.157], [-0.015, 2.258, 7.11], [-2.524, 2.416, 7.192], [-2.53, 5.05, 7.252], [-0.027, 0.046, 7.265], [-2.343, 3.741, 8.105], [-2.629, 6.377, 8.126], [-0.052, 1.28, 8.134], [-1.171, 3.882, 8.902], [-2.203, 6.612, 9.339], [0.574, 5.828, 9.77], [-3.648, 4.449, 10.103], [-0.85, 3.47, 10.131], [-2.002, 6.978, 10.536], [0.508, 5.814, 12.427], [-3.472, 4.49, 12.66], [-2.132, 7.104, 13.262], [-0.843, 3.3, 13.058], [0.417, 5.83, 13.706], [-3.424, 4.554, 13.965], [-2.129, 7.125, 15.857], [-0.871, 3.303, 15.644], [0.423, 5.851, 16.334], [-3.408, 4.571, 16.411]]}}], "notes_on_the_results": {"notes": ["the search could add or remove atoms at the chemical potentials given, as if from a reservoir, and the interface energy includes what that gained; had the two crystals been their only source, with pure elements left over, the same cells would give 3.78 J/m², or less if those elements reacted in turn"]}, "run_times": ["structure search with the learned potential PET-MAD (119 atoms): 769 s on 16 vCPUs (AMD EPYC).", "r²SCAN relaxation in our DFT code (119 atoms): 162 s on 16 vCPUs (Intel Xeon).", "r²SCAN single point in our DFT code (119 atoms): 425 s on 16 vCPUs (Intel Xeon)."]}